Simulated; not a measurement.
{"material": "LiNi2Sn", "space_group": "Fm-3m (225)", "method": "Plane-wave PAW DFT in our DFT code, on a perfect, fully ordered crystal, which may really be disordered, or stable only at another pressure or temperature. The main method, r²SCAN, relaxed it at 0 K within its space group, and searched its primitive cell for a lower electronic or magnetic state. Its Fermi surface is in r²SCAN, PBEsol, LAK (the meta-GGA of Lebeda, Aschebrock and Kümmel), HSE06 and r²SCAN with spin–orbit coupling, all from that structure and any moments, with no further search. Spin–orbit coupling is left out unless it's named. The interpolated bands were cut into sheets at a row of energies, for a thermal mean at 295 K, and Chambers's formula was summed over the electrons' semiclassical orbits on them, without magnetic breakdown. Except in any section on phonons, the scattering isn't calculated. Every state is assumed to have either the same mean free path λ or the same relaxation time, whose size then cancels from the weak-field Hall coefficient. In r²SCAN with spin–orbit coupling the sheets are the program's coarser ones, since the run with the usual ones failed. The Hall tensors for assumed scattering in r²SCAN with spin–orbit coupling, at 295 K, and any bands' parts of them, come instead from further runs, in which our own code summed the weak-field limit of Chambers's formula over the sheets' triangles, with no orbits. Those sheets were cut at the usual accuracy, though in r²SCAN with spin–orbit coupling without the program's optional refinement.", "definitions": "The Hall tensor R is that of E = (R B) × J, and is negative for electrons. Its mean is a third of its trace. The Hall density is 1/|eR|, from that mean, and counts the carriers only for a single round pocket. ρλ is the resistivity times an equal path, and its mean is that of the mean conductivity. The Hall mobility is the size of the mean R over the mean resistivity, so in an anisotropic metal it mixes directions. It's left out where the anisotropy is extreme, or puts it above the mobility for every choice of axes. The ballistic conductance is per area of the named plane. x lies along a, y in the plane of a and b, and z at right angles to both.", "tests": "Our tests, as shares of a Hall tensor's largest component (or of 0.5e-10 m³/C, if that is more), for assumed scattering: in the main method, finer meshes and sheets moved about 4,000 metals' tensors at 0 K by a median 0.3%, about one in 100 by over 10%, and the worst by 56%. Our own sum over the triangles stands in for the orbits where the usual sheets failed, where ρλ differs over tenfold between directions, or where the tensors at 0 and 295 K lie very far apart. In PBEsol, VASP with BoltzTraP2 repeated 131 cells of up to 8 atoms within a median 2.5% for equal paths and 5% for equal times, though a tenth were over about 20% off, and the worst 73%. The finer settings moved the mean transverse magnetoresistance at 100 T nm by a median 0.3% of itself and up to 20%, where it's over 0.001%. HSE06's k-mesh is twice as coarse as the others', and neither it nor the phonons' meshes were tested.", "lab_check": "Our Hall coefficients missed their lab check, which was fixed beforehand for equal paths. In 15 nonmagnetic compounds at room temperature, two of them silicides and none an aluminide, the main method's differed from the measured ones by a median 59%, with one sign wrong, and 5 of 14 elements' signs were wrong too. For equal times the compounds' differed by 57%, with no sign wrong. With the phonons' own scattering they differed by 39%, with no sign wrong, in the 14 that gave a value. Most of the measurements are of films or were read off figures, and three doubtful ones were left out. Other studies of three of our worst misses, which we looked for only afterwards, differ from those used by up to tenfold and lie nearer to ours, so these figures may overstate our errors up to twofold.", "series": ["Crystals in Fm-3m with 2 Ni, 1 Sn and 1 X in the primitive cell: Hall coefficients", "Crystals in Fm-3m with 1 Li, 1 Sn and 2 X in the primitive cell: Hall coefficients", "Crystals in Fm-3m with 1 Li, 2 Ni and 1 X in the primitive cell: Hall coefficients"], "doubts": ["Some of these results are doubtful; see the notes after them."], "with_the_phonons'_scattering": {"method": "The linearised Boltzmann equation was solved at 295 K, at each functional's own 0 K lattice and without spin–orbit coupling, with harmonic phonons and their couplings from density-functional perturbation theory. It leaves out thermal expansion, anharmonicity, defects and all other scattering. The mean free path is ρλ over the resistivity, averaged over three axes.", "no_result": {"r²SCAN": "Its harmonic phonons have imaginary modes, of up to 1.9i meV, beside which the scattering has no converged value.", "PBEsol": "Its harmonic phonons have imaginary modes, of up to 1.8i meV, beside which the scattering has no converged value.", "RPBE": "Its harmonic phonons have imaginary modes, of up to 1i meV, beside which the scattering has no converged value."}}, "Hall_coefficient_at_295_K_for_assumed_scattering_1e-10_m3_C": {"r²SCAN": {"equal_mean_free_paths": 0.1, "equal_relaxation_times": 0.385}, "PBEsol": {"equal_mean_free_paths": 0.093, "equal_relaxation_times": 0.332}, "LAK": {"equal_mean_free_paths": 0.117, "equal_relaxation_times": 0.494}, "HSE06": {"equal_mean_free_paths": 0.095, "equal_relaxation_times": 0.307}, "r²SCAN with spin–orbit coupling": {"equal_mean_free_paths": 0.092, "equal_relaxation_times": 0.299}}, "its_mean_for_equal_paths": {"sign": "All 5 methods with a value have it positive, though they share that assumption.", "range_across_methods_1e-10_m3_C": 0.025, "as_percent_of_their_mean_size": 25.0}, "from_that_mean": {"r²SCAN": {"sign": "as of holes", "Hall_density_1e22_per_cm3": 62.3, "Hall_density_per_atom": 8.17, "Hall_mobility_for_each_nm_of_path_cm2_V_s": 0.137}, "PBEsol": {"sign": "as of holes", "Hall_density_1e22_per_cm3": 66.9, "Hall_density_per_atom": 8.78, "Hall_mobility_for_each_nm_of_path_cm2_V_s": 0.128}, "LAK": {"sign": "as of holes", "Hall_density_1e22_per_cm3": 53.5, "Hall_density_per_atom": 7.02, "Hall_mobility_for_each_nm_of_path_cm2_V_s": 0.158}, "HSE06": {"sign": "as of holes", "Hall_density_1e22_per_cm3": 65.9, "Hall_density_per_atom": 8.65, "Hall_mobility_for_each_nm_of_path_cm2_V_s": 0.129}, "r²SCAN with spin–orbit coupling": {"sign": "as of holes", "Hall_density_1e22_per_cm3": 67.7, "Hall_density_per_atom": 8.88, "Hall_mobility_for_each_nm_of_path_cm2_V_s": 0.125}}, "by_band_in_r²SCAN_for_equal_paths": {"about": "The bands near the Fermi level, upwards in energy, but for those with next to no part. Two that a screw axis sticks together on a face of the zone count as one.", "bands": [{"percent_of_the_conductivity": 19.9, "part_of_the_mean_Hall_coefficient_1e-10_m3_C": 0.396}, {"percent_of_the_conductivity": 48.5, "part_of_the_mean_Hall_coefficient_1e-10_m3_C": 0.141}, {"percent_of_the_conductivity": 31.6, "part_of_the_mean_Hall_coefficient_1e-10_m3_C": -0.437}]}, "magnetoresistance": {"about": "The rise of the resistivity in a field, in % and to no finer than 0.001, for equal paths. It depends only on the field times the path. A mean is over fields and currents along x, y and z. These values have no lab check.", "transverse_mean": {"r²SCAN": {"100 T nm": 0.95, "1000 T nm": 21.0}, "PBEsol": {"100 T nm": 1.0, "1000 T nm": 21.0}, "LAK": {"100 T nm": 0.86, "1000 T nm": 21.0}, "HSE06": {"100 T nm": 0.84, "1000 T nm": 20.0}, "r²SCAN with spin–orbit coupling": {"100 T nm": 0.8, "1000 T nm": 21.0}}, "longitudinal_mean": {"r²SCAN": {"100 T nm": 0.13, "1000 T nm": 3.8}, "PBEsol": {"100 T nm": 0.12, "1000 T nm": 3.8}, "LAK": {"100 T nm": 0.13, "1000 T nm": 3.8}, "HSE06": {"100 T nm": 0.13, "1000 T nm": 4.0}, "r²SCAN with spin–orbit coupling": {"100 T nm": 0.12, "1000 T nm": 3.8}}}, "Fermi_surface": {"r²SCAN": {"rho_lambda_1e-16_ohm_m2": 7.32, "mean_speed_1e5_m_s": 6.29, "ballistic_conductance_1e15_S_m2": {"(001)": 1.0, "(110)": 1.02, "(111)": 1.05}}, "PBEsol": {"rho_lambda_1e-16_ohm_m2": 7.29, "mean_speed_1e5_m_s": 6.14, "ballistic_conductance_1e15_S_m2": {"(001)": 1.02, "(110)": 1.03, "(111)": 1.05}}, "LAK": {"rho_lambda_1e-16_ohm_m2": 7.39, "mean_speed_1e5_m_s": 6.05, "ballistic_conductance_1e15_S_m2": {"(001)": 0.987, "(110)": 1.01, "(111)": 1.05}}, "HSE06": {"rho_lambda_1e-16_ohm_m2": 7.35, "mean_speed_1e5_m_s": 8.58, "ballistic_conductance_1e15_S_m2": {"(001)": 1.0, "(110)": 1.01, "(111)": 1.05}}, "r²SCAN with spin–orbit coupling": {"rho_lambda_1e-16_ohm_m2": 7.37, "mean_speed_1e5_m_s": 6.2, "ballistic_conductance_1e15_S_m2": {"(001)": 0.999, "(110)": 1.01, "(111)": 1.04}}}, "at_0_K": {"Hall_coefficient_1e-10_m3_C": {"r²SCAN": {"equal_mean_free_paths": 0.102, "equal_relaxation_times": 0.386}}, "largest_change_of_a_component_with_finer_meshes_and_sheets_in_r²SCAN": {"equal_mean_free_paths": {"1e-10_m3_C": 0.0, "percent_of_the_largest_component": 0.1}, "equal_relaxation_times": {"1e-10_m3_C": 0.0, "percent_of_the_largest_component": 0.0}}}, "second_code": {"method": "VASP 6.6.1's PBEsol bands on the same structure, interpolated by BoltzTraP2 and summed at 295 K by our own code. That interpolation converges slowly where bands cross, so its values on a coarser mesh are given too.", "Hall_coefficient_1e-10_m3_C_from_2992_distinct_k_points": {"equal_mean_free_paths": 0.096, "equal_relaxation_times": 0.375}, "Hall_coefficient_1e-10_m3_C_from_1300_distinct_k_points": {"equal_mean_free_paths": 0.096, "equal_relaxation_times": 0.341}, "largest_difference_from_dft's_PBEsol_as_percent_of_its_largest_component": {"equal_mean_free_paths": 2.4, "equal_relaxation_times": 13.0}}, "copper_calculated_likewise": {"Hall_coefficient_at_295_K_1e-10_m3_C": {"with_the_phonons'_scattering": {"r²SCAN": -0.399, "PBEsol": -0.389, "RPBE": -0.477}, "equal_mean_free_paths": {"r²SCAN": -0.357, "PBEsol": -0.358, "LAK": -0.35, "HSE06": -0.375}, "equal_relaxation_times": {"r²SCAN": -0.452, "PBEsol": -0.453, "LAK": -0.444, "HSE06": -0.472}}, "transverse_magnetoresistance_at_100_T_nm_percent": {"r²SCAN": 0.027, "PBEsol": 0.027, "LAK": 0.027, "HSE06": 0.028}}, "structure_in_r²SCAN": {"conventional_cell": {"lengths_A": [5.9429, 5.9429, 5.9429], "angles_deg": [90.0, 90.0, 90.0]}, "primitive_vectors_A": [[0.0, 2.9715, 2.9715], [2.9715, 0.0, 2.9715], [2.9715, 2.9715, 0.0]], "fractional_sites": [["Li", 0.0, 0.0, 0.0], ["Ni", 0.25, 0.25, 0.25], ["Ni", 0.75, 0.75, 0.75], ["Sn", 0.5, 0.5, 0.5]]}, "notes_on_the_results": {"doubts": ["In HSE06 the program warned of a possible lower state, with a gap or unpaired spins, though true metals can get that warning too. None was searched for.", "Its lattice has imaginary harmonic phonons at 295 K in r²SCAN, PBEsol and RPBE, of up to 1.9i meV. Whether the real crystal keeps this structure wasn't calculated.", "In r²SCAN its bands' parts of the mean Hall coefficient for equal paths nearly cancel, so unequal scattering could change even its sign."]}, "run_times": ["r²SCAN relaxation of the crystal, with a search for lower electronic states, in our DFT code (4 atoms): 29 s on 32 vCPUs (AMD EPYC).", "r²SCAN Fermi sheets at 295 K, with their orbits in a magnetic field, in our DFT code (4 atoms): 362 s on 16 vCPUs (AMD EPYC 9755).", "r²SCAN Fermi sheets at 0 K, with their orbits in a magnetic field, in our DFT code, 2 runs (4 atoms): 28 to 35 s each on 16 vCPUs (Intel Xeon).", "PBEsol Fermi sheets at 295 K, with their orbits in a magnetic field, in our DFT code (4 atoms): 86 s on 16 vCPUs (AMD EPYC 9R45).", "LAK Fermi sheets at 295 K, with their orbits in a magnetic field, in our DFT code (4 atoms): 110 s on 16 vCPUs (Intel Xeon).", "HSE06 Fermi sheets at 295 K, with their orbits in a magnetic field, in our DFT code (4 atoms): 99 s on 16 vCPUs (AMD EPYC).", "r²SCAN with spin–orbit coupling Fermi sheets at 295 K, with their orbits in a magnetic field, in our DFT code, in which at least one calculation stopped for want of memory: 39 s on 16 vCPUs (Intel Xeon).", "r²SCAN with spin–orbit coupling Fermi sheets at 295 K, with their orbits in a magnetic field, in our DFT code (4 atoms): 27 s on 16 vCPUs (Intel Xeon).", "r²SCAN phonons and their Hall coefficient, in our DFT code (4 atoms): 495 s on 32 vCPUs (AMD EPYC).", "PBEsol relaxation of the crystal, with a search for lower electronic states, in our DFT code (4 atoms): 54 s on 32 vCPUs (Intel Xeon).", "PBEsol phonons and their Hall coefficient, in our DFT code (4 atoms): 738 s on 32 vCPUs (Intel Xeon).", "RPBE relaxation of the crystal, with a search for lower electronic states, in our DFT code (4 atoms): 14 s on 32 vCPUs (AMD EPYC).", "RPBE phonons and their Hall coefficient, in our DFT code (4 atoms): 402 s on 32 vCPUs (AMD EPYC).", "r²SCAN with spin–orbit coupling Fermi sheets at 295 K, for the sum over their triangles, in our DFT code (4 atoms): 69 s on 16 vCPUs (Intel Xeon)."]}